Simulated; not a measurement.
{"formula": "LaGeS3", "space_group": "P2_1/c", "property": "orbital make-up of the electronic states", "method": {"name": "r²SCAN, with Löwdin's projections of the states", "program": "our DFT code", "known_error": "In our tests on 61 crystals, our DFT code and VASP agreed within 0.05 eV on a centre and 1 point on a share nine times in ten, but another choice of orbitals often changes a share by 10 to 60% of itself, and typically moves a centre by 0.1 eV, or by 0.3 for an early metal's d and 0.7 for a metal's p."}, "notes": ["Our DFT code projects the states on free atoms' orbitals, made orthogonal by Löwdin's method, and our own script averages over energy, so counts and shares are approximate.", "A shell's centre is the mean energy of the middle 80% of its filled states, over all its element's atoms, and its marks are the means around their 10% and 90% points. Its count includes its share of the bonds, so a formally empty shell has one too.", "Energies are from the valence-band top, and states are counted down to −12 eV, or −17 for La 5d, Ge 4s, Ge 4p and S 3p. A shell may have gaps between its marks, so its centre is a mean and needn't be a level. Weight in a distant band can pull a mark far out, and the centre too.", "The shares of the highest filled and the lowest empty state are means over any states that are degenerate with them. Those within 0.3 eV can differ, since a flatter band nearby can outweigh that state.", "The rest of the states lies in shells that aren't named, such as most elements' outer s, or in no orbital, as between the atoms. Most metals' empty p shells aren't projected on, so their neighbours' counts and shares take in part of that weight.", "The d shell of La is wide enough to take in part of the neighbours' states, so its weight in the filled states can be too high.", "The f shell of La is empty in the free atom, so its count is mixed in from other states, and its weight in the filled states depends much on the projection.", "r²SCAN puts the empty f levels of La too low, so their share of the lowest empty states can be too high.", "The remaining notes are on the crystal's structure and ground state.", "The gap in r²SCAN is typically 20 to 30% too narrow, by our tests."], "values": {"filled_shells": {"La 5d": {"electrons_per_atom": 1.6, "centre_eV": null, "lower_mark_eV": null, "upper_mark_eV": -1.2}, "La 4f": {"electrons_per_atom": 0.2, "centre_eV": -1.67, "lower_mark_eV": -3.4, "upper_mark_eV": -0.6}, "Ge 4s": {"electrons_per_atom": 1.2, "centre_eV": -9.69, "lower_mark_eV": -13.9, "upper_mark_eV": -4.8}, "Ge 4p": {"electrons_per_atom": 2.3, "centre_eV": null, "lower_mark_eV": null, "upper_mark_eV": -1.6}, "S 3p": {"electrons_per_atom": 4.6, "centre_eV": -2.33, "lower_mark_eV": -4.9, "upper_mark_eV": -0.9}}, "shares_within_0.3_eV_of_the_valence_band_top_percent": {"S 3p": 73, "Ge 4p": 15, "Ge 4s": 3, "La 5d": 3, "La 4f": 2, "the rest": 4}, "shares_within_0.3_eV_of_the_conduction_band_bottom_percent": {"La 4f": 41, "La 5d": 28, "S 3p": 11, "Ge 4s": 9, "Ge 4p": 5, "the rest": 6}, "shares_of_the_highest_filled_state_percent": {"S 3p": 75, "Ge 4p": 17, "La 4f": 2, "Ge 4s": 2, "the rest": 4}, "shares_of_the_lowest_empty_state_percent": {"La 5d": 29, "Ge 4s": 22, "S 3p": 19, "La 4f": 18, "Ge 4p": 4, "the rest": 9}}, "structure": {"cell": {"a": 6.782, "b": 7.669, "c": 11.247, "beta": 124.44}, "sites": [["La", "4e", 0.2139, 0.1254, 0.2528], ["Ge", "4e", 0.1502, 0.604, 0.0711], ["S", "4e", 0.0697, 0.1801, 0.9298], ["S", "4e", 0.2921, 0.6878, 0.9452], ["S", "4e", 0.4193, 0.0198, 0.777]], "relaxed_in": "r²SCAN", "starting_structure": "a calculated one from the Alexandria database"}, "ground_state": {"method": "r²SCAN", "program": "our DFT code", "energy_above_hull_meV_per_atom": 21, "magnetic_order": "none"}, "notes_on_the_results": {"notes": ["Part of La 5d lies far down, among the s bands, which pull its lower mark down to −11.9 eV, and can pull its centre too, which comes out at −3.51 eV, so neither is given as a value.", "Part of Ge 4p lies far down, among the s bands, which pull its lower mark down to −12.5 eV, and can pull its centre too, which comes out at −5.73 eV, so neither is given as a value."]}, "run_times": {"this_property": ["Our DFT code, r²SCAN single point with density of states (20 atoms, 48 k-points, 384-point k-mesh for the density of states): 56 s on 16 vCPUs (AMD EPYC)."]}}